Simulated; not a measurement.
{"formula": "Zn3Ga4", "space_group": "R-3", "property": "optical response and colour of a metal", "method": {"name": "r²SCAN", "program": "dft", "known_error": "In our tests on 21 metals, its reflectance near 633 nm missed the measured one by 4 percentage points in the median, but by 19 to 28 in copper, TiN and AuAl₂, and in an earlier test by 38 in VN."}, "notes": ["The spectrum is that of independent particles, without local fields or spin–orbit coupling. The free electrons' damping isn't calculated, but taken as 0.1 eV. The transitions between bands are smeared by 0.1 eV, and their lifetimes, which would smooth peaks and dips, are left out.", "A reflectance is a flat surface's at normal incidence, and the colour is that of its mirror reflection in daylight. They and ε are means over polarisations. The film is free-standing and has that mean ε, and the sunlight is AM1.5G. The sphere is far smaller than the wavelength, and a value for a range is a mean over photon energy.", "The lowest plasmon is taken as the first energy at which ε₁ rises through zero with an ε₂ under 2, or under 5 if that zero is sharp. The strongest peak of energy loss can lie far higher. Over 8 eV ε₁ often grazes zero, so the plasmon can be many eV wide, and another zero could have counted. Its energy hasn't been tested against measurement."], "caution": "The crystal's structure or ground state is in some doubt; see the notes after the results.", "structure": {"cell": {"a": 11.808, "c": 5.832}, "sites": [["Zn", "18f", 0.0403, 0.2396, 0.313], ["Ga", "3a", 0, 0, 0], ["Ga", "3b", 0, 0, 0.5], ["Ga", "18f", 0.0395, 0.2327, 0.8077]], "relaxed_in": "r²SCAN", "starting_structure": "a calculated one from the Alexandria database"}, "values": {"unscreened_plasma_energy_of_free_electrons_eV": 8.67, "least_unscreened_plasma_energy_over_polarisations_eV": 7.98, "polarisation_of_plasmon_and_onset": "across c", "lowest_plasmon_eV": 13.36, "interband_onset_eV": null, "reflectance_percent": {"450 nm": 92, "550 nm": 92, "633 nm": 93, "650 nm": 93}, "permittivity_at_633_nm": {"ε1": -52, "ε2": 15}, "interband_ε2": {"0.5 eV": 342, "0.75 eV": 166, "1 eV": 86, "1.25 eV": 48, "1.5 eV": 29, "2 eV": 13, "3 eV": 4.5, "5 eV": 1.2}, "plasmonic_quality_−ε1/ε2_at_633_nm": 3.4, "colour_CIELAB": {"L*": 97, "a*": 0, "b*": 0, "C*": 0}, "sunlight_absorbed_by_an_opaque_piece_percent": 7, "daylight_through_a_10_nm_film_percent": 10, "width_of_hyperbolic_range_eV": 0.0, "absorption_of_a_small_sphere_in_water_um2_per_um3": {"400 to 700 nm": 2.3, "700 to 1350 nm": 0.54}, "mean_interband_ε2_from_800_to_2500_nm": 113}, "ground_state": {"method": "r²SCAN", "program": "dft", "energy_above_hull_meV_per_atom": 151, "magnetic_order": "none"}, "notes_on_the_results": {"notes": ["The free electrons' plasma energy is 8.67 eV (9.0 across c and 8.0 along c). The plasmon is given for light polarised across c, where the crystal conducts best. With the transitions between bands, the lowest plasmon lies at 13.36 eV, where that polarisation's ε₁ rises through zero and ε₂, with the free electrons' part, is 0.30.", "For light polarised across c, the ε₂ of the transitions between bands is already over 1 at 0.3 eV, the lowest energy that is looked at, so no onset is given. A clear window, in which it stays under 1 just above the plasmon, is looked for only where the plasmon lies under 5 eV.", "At 633 nm, depending on the polarisation, it reflects 94% across c and 89% along c, a contrast of 5 points.", "The absorption of a small sphere of it in water has no strong, clear peak between 0.5 and 5 eV, but rises to 35 μm² per μm³ by 5 eV. The sphere's plasmon needs ε₁ near −3.5 and a small ε₂.", "The remaining notes are on the crystal's structure and ground state.", "Started from a learned potential's guess instead, DFT relaxes the crystal into another form, with space group R-3 and 17.11 Å³ per atom, which is 42 meV per atom lower, and which the energy above the hull doesn't count."]}, "run_times": {"this_property": ["r²SCAN single point with independent-particle optics (14 atoms, 320 k-points, 163 bands, k·p interpolation between the k-points): 64 s on 16 vCPUs (AMD EPYC)."]}}